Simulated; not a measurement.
{"formula": "C5H6ClN3O", "space_group": "P2_1/c", "property": "effective masses", "method": {"name": "r²SCAN+rVV10 without spin–orbit coupling or phonons, as the bare bands' conductivity masses, averaged over each edge's carriers at 300 K", "program": "The DFT code and BoltzTraP2 26.3.1"}, "notes": ["A carrier's mass is the harmonic mean over directions.", "The distance to the next band is the least at one k-point, among the states within 0.1 eV of the edge.", "Values are capped at 50 mₑ. A heavier mass is only rough, and the interpolation's noise can make it far too light.", "Coordinates of k are in the reciprocal axes of the conventional cell.", "The remaining notes are on the crystal's structure and ground state.", "In a crystal of molecules, the gap in r²SCAN+rVV10 was typically 35 to 45% narrower than by G₀W₀ in our tests."], "values": {"electron_mass_mₑ": 7.1, "electron_masses_by_direction_mₑ": {"along a": 2.6, "normal to the ab plane": 27, "along b": "over 50"}, "electron_density_of_states_mass_mₑ": 9.0, "effective_density_of_conduction_states_at_300_K_per_cm3": 6.7e+20, "conduction_bottom_at": "zone-boundary point k = (0, 0.5, 0.5)", "distance_to_the_next_conduction_band_eV": 0.0, "hole_mass_mₑ": 7.4, "hole_masses_by_direction_mₑ": {"along a": 2.6, "along b": "over 50", "normal to the ab plane": "over 50"}, "hole_density_of_states_mass_mₑ": 7.2, "effective_density_of_valence_states_at_300_K_per_cm3": 4.8e+20, "valence_top_at": "Γ", "distance_to_the_next_valence_band_eV": 0.0}, "structure": {"cell": {"a": 3.671, "b": 16.395, "c": 10.658, "beta": 95.04}, "sites": [["C", "4e", 0.0416, 0.1092, 0.2392], ["C", "4e", 0.1588, 0.1863, 0.2741], ["C", "4e", 0.1772, 0.1258, 0.0382], ["C", "4e", 0.2945, 0.2303, 0.1754], ["C", "4e", 0.4331, 0.6486, 0.8954], ["H", "4e", 0.1071, 0.0368, 0.9042], ["H", "4e", 0.158, 0.2113, 0.3679], ["H", "4e", 0.2536, 0.6861, 0.9473], ["H", "4e", 0.2941, 0.1299, 0.8564], ["H", "4e", 0.2853, 0.5982, 0.8483], ["H", "4e", 0.3441, 0.1255, 0.5398], ["O", "4e", 0.4237, 0.1949, 0.7037], ["N", "4e", 0.0461, 0.0769, 0.1262], ["N", "4e", 0.1823, 0.0959, 0.9221], ["N", "4e", 0.3021, 0.2026, 0.0596], ["Cl", "4e", 0.1235, 0.5454, 0.1473]], "relaxed_in": "r²SCAN+rVV10", "starting_structure": "a measured one from the Crystallography Open Database"}, "ground_state": {"method": "r²SCAN+rVV10", "program": "dft", "energy_above_hull_meV_per_atom": 252, "magnetic_order": "none"}, "notes_on_the_results": {"notes": ["Electrons, whose edge lies at the zone-boundary point k = (0, 0.5, 0.5): 2.65 mₑ along a, 27.1 normal to the ab plane and 94 along b, with a harmonic mean of 7.05. Their density-of-states mass, with all bands and valleys, is 8.96 mₑ. Two bands meet at the edge, to within 5 meV.", "Holes, whose edge lies at Γ: 2.63 mₑ along a, 58 along b and 100 normal to the ab plane, with a harmonic mean of 7.36. Their density-of-states mass, with all bands and valleys, is 7.18 mₑ. At the edge's own wavevector, the next band lies 0.03 eV lower. Among the states within 0.1 eV of the edge, that vertical distance falls to zero."], "on_the_method": {"known_error": "We have no test on crystals of molecules or on bands as narrow as its electrons' and holes', whose masses depend strongly on the functional, and whose real carriers often hop as small polarons."}}, "run_times": {"this_property": ["r²SCAN+rVV10 single point with band energies, 5 runs (64 atoms, 16 k-points): from 14 s (bands at 20 k-points) to 1.9 min (bands at 320 k-points) on 16 vCPUs, summing to 4.2 min.", "BoltzTraP2, band interpolation and Boltzmann transport (64 atoms, 8 bands, 117 irreducible k-points): 5 s on 4 vCPUs (Intel Xeon).", "Together these used 67 vCPU-minutes."]}}